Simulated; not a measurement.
{"formula": "CsPb(CO3)F", "space_group": "P-6m2", "property": "dielectric response", "method": {"name": "r²SCAN perturbation theory, at 0 K", "program": "dft", "known_error": "In our tests of r²SCAN on salts of Pb or Bi, without spin–orbit coupling, no electronic permittivity under 10 was compared with a measurement."}, "notes": ["The indices and the reflectance, at normal incidence, hold well below the gap and above the vibrations, and the polarisability is by Clausius and Mossotti's relation. A single permittivity is a mean over directions, and the single index and the reflectance follow from the mean electronic permittivity. The principal indices are listed lowest first, and the birefringence is their spread.", "Tensors have x along a and y in the plane of a and b, and a Born tensor is that of the atom at its site's listed position, with a row for each direction of the field.", "The listed frequencies are harmonic, at Γ and transverse, with each degenerate set given once, and a negative one is imaginary. Stability away from Γ wasn't calculated.", "The remaining notes are on the crystal's structure and ground state.", "The gap in r²SCAN is typically 20 to 30% too narrow, by our tests.", "With spin–orbit coupling a gap in r²SCAN is usually too narrow, so it needn't be nearer the real one than the gap without."], "values": {"static_permittivity": null, "electronic_permittivity": 3.16, "ionic_permittivity": null, "refractive_index": 1.78, "principal_refractive_indices": [1.683, 1.822, 1.822], "birefringence": 0.139, "reflectance_below_the_gap": 0.078, "electronic_polarisability_Å3_per_formula_unit": 12.6, "static_permittivity_tensor": null, "electronic_permittivity_tensor": [[3.32, 0, 0], [0, 3.32, 0], [0, 0, 2.83]], "born_charges_e": [{"site": "Cs", "mean": 1.38, "tensor": [[1.28, 0, 0], [0, 1.28, 0], [0, 0, 1.58]]}, {"site": "Pb", "mean": 3.45, "tensor": [[3.59, 0, 0], [0, 3.59, 0], [0, 0, 3.16]]}, {"site": "C", "mean": 1.98, "tensor": [[2.92, 0, 0], [0, 2.92, 0], [0, 0, 0.08]]}, {"site": "O", "mean": -1.75, "tensor": [[-2.36, 0.06, 0], [0.06, -2.29, 0], [0, 0, -0.62]]}, {"site": "F", "mean": -1.54, "tensor": [[-0.83, 0, 0], [0, -0.83, 0], [0, 0, -2.97]]}], "infrared_active_frequencies_cm-1": [-98, 50, 75, 81, 130, 137, 683, 847, 1424], "permittivity_that_each_adds": null, "other_optical_frequencies_cm-1": [135, 142, 1071], "highest_polar_longitudinal_frequency_cm-1": 1479}, "measured": ["Measured: highest zone-centre phonon 1407 cm⁻¹ (vibrational spectroscopy)."], "structure": {"cell": {"a": 5.414, "c": 4.985}, "sites": [["Cs", "1a", 0, 0, 0], ["Pb", "1d", "1/3", "2/3", 0.5], ["C", "1f", "2/3", "1/3", 0.5], ["O", "3k", 0.8041, 0.1959, 0.5], ["F", "1c", "1/3", "2/3", 0]], "relaxed_in": "r²SCAN", "starting_structure": "a measured one from the Crystallography Open Database"}, "ground_state": {"method": "r²SCAN", "program": "dft", "energy_above_hull_meV_per_atom": 0, "magnetic_order": "none"}, "notes_on_the_results": {"notes": ["The static permittivity is too unsure to count as a result. A vibration at Γ is imaginary, at 98i cm⁻¹, so in r²SCAN the crystal would distort, unless zero-point motion or heat holds it. The ions' response holds only at a minimum. Moving the atoms along the vibration at 98i cm⁻¹ would lower the space group to P3m1. From the electrons and the real vibrations alone, the static permittivity would be 45.2 in the plane of a and b and 8.02 along c, with a mean of 32.8. That leaves out a polar vibration that came out imaginary or at zero, so a real crystal's value may be far higher for a field along that vibration's dipole.", "The lowest optical vibration's kinetic energy is 92% F, and the highest one's 73% C and 27% O."]}, "run_times": {"this_property": ["r²SCAN DFPT Γ-point phonons, permittivity and Born charges with their ground state (7 atoms, 5×5×5 k-mesh, further k-points of its own for the field's response): 50 s on 4 vCPUs (AMD EPYC)."]}}